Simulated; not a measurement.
{"formula": "FeNb2S6", "space_group": "C2/m", "property": "band gap", "method": {"name": "HSE06, without phonons or spin–orbit coupling", "program": "dft", "known_error": "In our tests HSE06 left no gap in two magnets that are measured to have one of about 1 eV or more."}, "notes": ["The calculation keeps the crystal's symmetry, so it could miss a gap that needs orbitals or charges to order, or atoms to pair.", "The remaining notes are on the crystal's structure and ground state.", "Without a U, r²SCAN+rVV10 can turn an insulating sulfide or selenide with moments into a metal, as r²SCAN did GaV₄S₈ in our tests, though most such metals had no gap in HSE06 either.", "r²SCAN+rVV10 can give a metal moments that are too large, or that the real one lacks, and can choose the wrong order."], "caution": "The crystal's structure or ground state is in some doubt; see the notes after the results.", "structure": {"cell": {"a": 12.053, "b": 3.296, "c": 9.877, "beta": 118.19}, "sites": [["Fe", "2a", 0, 0, 0], ["Nb", "4i", 0.3235, 0, 0.7135], ["S", "4i", 0.004, 0, 0.23], ["S", "4i", 0.2107, 0, 0.121], ["S", "4i", 0.3366, 0, 0.458]], "relaxed_in": "r²SCAN+rVV10", "starting_structure": "a calculated one from the Alexandria database"}, "values": {"band_gap_eV": 0.0}, "ground_state": {"method": "r²SCAN+rVV10", "program": "dft", "energy_above_hull_meV_per_atom": 75, "band_gap_eV": 0.0, "magnetic_order": "antiferromagnetic", "kind_of_order_is_decided_in_this_method": false}, "notes_on_the_results": {"notes": ["The remaining notes are on the crystal's structure and ground state.", "The magnetic order is undecided, since the lowest states are too close to rank with confidence."]}, "run_times": {"this_property": ["HSE06 single point with band energies (18 atoms, 48 k-points, bands at 6 k-points, spin-polarised): 53 s on 16 vCPUs (AMD EPYC).", "HSE06 single point with band energies (18 atoms, 48 k-points, bands at 6 k-points, spin-polarised): 47 s on 32 vCPUs (AMD EPYC).", "PBEsol+U single point, 6 runs (18 atoms, 15 k-points, spin-polarised): 7 to 13 s each on 4 vCPUs, summing to 59 s.", "PBEsol+U search for the lowest filling of the orbitals (18 atoms, 15 k-points, spin-polarised, light settings): 74 s on 4 vCPUs (AMD EPYC).", "Together these used 48 vCPU-minutes."]}}